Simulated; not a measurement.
{"property": "adsorption energy", "adsorbate": "C4F6", "adsorbate_name": "hexafluorobutadiene", "adsorbate_formula": "C4F6", "surface": "bare Pt(111)", "series": ["Adsorption of the fluorocarbons on bare Pt(111), changing the carbon frame", "Adsorption of C4F6 on the close-packed faces of bare metals, changing the metal"], "definition": "The energy of the slab with one adsorbate, less those of the relaxed clean slab and the free adsorbate, so that a negative one means binding. It has no zero-point, thermal or spin–orbit term.", "method": "Plane-wave PAW DFT, with a dipole correction and Gaussian smearing of 0.2 eV, extrapolated to none. r²SCAN+rVV10 relaxed the slabs at a cutoff of 570 eV with a Γ-centred 3×3 mesh. rev-vdW-DF2 and vdW-DF2 each relaxed the lowest structure and its references again, with no search of its own (so a looser form may be lower in it) and with the slab scaled to its own lattice, at 510 eV (570 for vdW-DF2). The free adsorbate is in a box, at Γ with 0.01 eV of smearing, relaxed from a conformer that the learned potential OrbMol chose. The DFT code's cutoffs are the middle of a smooth edge, and its single points have its search for lower electronic states. The slab's runs have no spin.", "slab": "The slab was cut from the bulk crystal, with 4 atomic layers. The lowest 2 are held at the bulk's places. Its cell has 64 Pt, and one adsorbate on one side, which is 0.94 per nm².", "search": "The learned potential PET-MAD with D3 and another learned potential proposed poses from 240 starts and 58 further moves. DFT took a few steps in 5 trials, and went on to relax 1. The search was for the whole molecule, and didn't look for its reactions, whose products may lie much lower. Starts were put in contact, so a barrier may lie between the gas and a structure here.", "known_errors": "Against 16 measured energies of NH₃ and small organic molecules on Cu, Ag, Au and Pt, r²SCAN+rVV10 failed our check. It missed them by 0.22 eV on average (31% of their mean), always binding too strongly, and changes between like cases by 0.22 eV (42%). The other methods' errors in the energies were 11% in rev-vdW-DF2, 34% in vdW-DF2 and 55% in RPBE (4 cases). None of those adsorbates had F. Against the RPA on its own structures, on Cu, Ru, Mo and TiN, r²SCAN+rVV10 bound molecules more strongly by 0.42 eV on average (44%, in 38 cases), and atoms and radicals by 0.45 eV (12%, in 17). rev-vdW-DF2 did so by 21% and 13%. In 70 random cases, two searches that were at least as thorough as this one differed by over 0.05 eV in five (by up to 1.2 eV, or about 50%), and in a sixth only one of them found a minimum with the molecule whole. So a lower structure is missed in a few per cent or more. In 25 cases, 1.3 to 2 times the area moved the energy by 0.02 eV on average (1%), and 0.19 at most. On ten metallic faces two more held layers moved CO's and O's energies by 0.06 eV on average (2%), and by 0.13 at most.", "notes": ["The energies here count from the unsheared slab, with the crystal's own stacking."], "adsorption_energy_eV": {"r²SCAN+rVV10": -3.53, "rev-vdW-DF2": -2.86, "vdW-DF2": -1.64}, "agreement": "The 3 functionals agree on the sign. They span 1.89 eV, or 54% of r²SCAN+rVV10's value.", "log10_of_the_desorption_rate_per_s": {"about": "Only an estimate, which takes the binding energy for the barrier. Its prefactor of 1e16 per second is assumed, and could be off by two or three powers of ten. Each 0.1 eV of error in the energy is about another, and r²SCAN+rVV10 mostly binds too strongly, so the true rate is probably higher, and may lie outside the range. A reaction may come first.", "150 °C": {"r²SCAN+rVV10": -26, "range_over_the_functionals": [-26, -4]}, "300 °C": {"r²SCAN+rVV10": -15, "range_over_the_functionals": [-15, 2]}}, "in_r²SCAN+rVV10": {"geometry": {"about": "A bond here is a distance within 0.4 Å of the sum of two covalent radii, or 0.3 Å with H.", "binding": "4 of its C are each bonded to 1 Pt of the surface.", "bonds_to_the_surface": {"adsorbate C (which had bonds to 1 C and 2 F) to surface Pt": {"ang": [2.02, 2.02], "bond_index_ICOBI": [0.67, 0.66]}, "adsorbate C (which had bonds to 2 C and 1 F) to surface Pt": {"ang": [2.07, 2.08], "bond_index_ICOBI": [0.62, 0.62]}}, "height_of_its_lowest_C_over_the_outermost_Pt_ang": 2.01, "its_most_changed_bonds_free_and_adsorbed_ang": {"C–C": [[1.333, 1.541], [1.333, 1.541], [1.437, 1.524]], "C–F": [[1.308, 1.356], [1.309, 1.357], [1.312, 1.349], [1.312, 1.348]]}, "largest_move_in_the_slab_but_for_H_ang": {"Pt": 0.17}, "shortest_distance_to_its_periodic_images_ang": 5.19}, "parts_of_the_energy_eV": {"straining_the_slab": 0.26, "straining_the_adsorbate": 6.5, "between_its_periodic_images_without_the_slab": 0.0, "joining_the_two_in_those_shapes": -10.29}, "rVV10's_term_within_the_whole_eV": -0.73, "bader_charges_e": {"net_on_the_adsorbate's_atoms": -0.33, "at_its_closest_bonds_before_and_after": {"adsorbate C (which had bonds to 1 C and 2 F)": [1.26, 1.2], "adsorbate C (which had bonds to 2 C and 1 F)": [0.71, 0.58], "surface Pt": [-0.05, 0.07]}}, "dipole_of_the_free_adsorbate_debye": 1.0, "work_function_clean_and_covered_eV": [5.82, 6.26], "d_band_centre_of_the_clean_site_from_the_fermi_level_eV": {"Pt": -2.36}, "structure": {"about": "In Å, from the slab's nearest atom, with z along the outward normal.", "cell_ang": [[11.102, 0.0, 0.0], [-5.551, 9.615, 0.0], [0.0, 0.0, 28.0]], "adsorbate": ["F 1.41 -0.15 2.44", "C 0.33 0.49 1.93", "F -0.71 0.14 2.71", "C 0.62 2.01 1.90", "F 1.49 2.32 2.90", "C -0.64 2.86 1.90", "F -1.52 2.55 2.90", "C -0.36 4.38 1.93", "F -1.44 5.03 2.43", "F 0.68 4.74 2.72"], "nearest_atoms_of_the_slab": ["Pt 0.00 0.00 0.00", "Pt -0.01 4.87 0.00", "Pt -1.42 2.48 0.01", "Pt 1.41 2.40 0.02", "Pt -2.84 4.86 -0.18", "Pt 2.81 0.02 -0.18", "Pt -1.40 7.25 -0.16", "Pt 1.37 -2.38 -0.16", "Pt -2.79 0.04 -0.14", "Pt 2.78 4.84 -0.13", "Pt -1.40 -2.37 -0.14", "Pt 1.39 7.24 -0.14"]}}, "as_the_other_functionals_relaxed_it": {"rev-vdW-DF2": {"lattice_longer_by_percent": 0.7, "bond_from_its_C_to_Pt_ang": 2.04}, "vdW-DF2": {"lattice_longer_by_percent": 4.9, "bond_from_its_C_to_Pt_ang": 2.08}}, "orbital_levels_from_the_vacuum_eV": {"about": "An empty level within 1.2 eV of the vacuum is left out.", "r²SCAN+rVV10": {"free_adsorbate": {"highest_filled": -6.39, "lowest_empty": -1.8}}}, "runs_below": "They are those on the slab with its adsorbate, and any that ran out of memory. The references' had like inputs, and are left out with their warnings. The first steps were stopped after six on purpose, which the DFT code can call a failure.", "run_times": ["relaxations with a learned potential, and not DFT (74 atoms): 29 s on one shared H100.", "search for poses with the learned potential PET-MAD-S 1.6.0 and D3 (74 atoms): 1,036 s on 16 vCPUs (AMD EPYC).", "r²SCAN+rVV10 first steps from several poses in the DFT code, 2 runs (74 atoms): 345 to 2,490 s each on 8 vCPUs (AMD EPYC, Intel Xeon).", "r²SCAN+rVV10 single point (74 atoms): 849 s on 8 vCPUs (AMD EPYC).", "rev-vdW-DF2 relaxation (74 atoms): 231 s on 8 vCPUs (Intel Xeon).", "rev-vdW-DF2 single point (74 atoms): 154 s on 8 vCPUs (AMD EPYC).", "vdW-DF2 relaxation (74 atoms): 520 s on 8 vCPUs (Intel Xeon).", "vdW-DF2 single point (74 atoms): 254 s on 16 vCPUs (Intel Xeon)."]}